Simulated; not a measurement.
{"formula": "CoNb2O6", "space_group": "Pbcn", "property": "the electronic and static permittivities, Born charges and optical vibrations at Γ", "method": {"name": "the dielectric response, starting from the crystal as relaxed in HSEsol", "program": "our DFT code", "run_in": "HSEsol", "as_run": ["Our DFT code calculated the response to a field and the vibrations at Γ by perturbation theory in HSEsol, for the relaxed crystal, in its magnetic order. The force constants come from a coarser k-mesh than usual, on which soft polar vibrations come out too soft."], "by_quantity": ["birefringence: HSEsol, of the electrons alone, at long wavelengths; in size", "refractive index: HSEsol, of the electrons alone, at long wavelengths"], "in_general": "Perturbation theory gives the electronic permittivity and, except in most magnets, the Born charges. Where it can't take the ground state's functional, another stands in. Harmonic vibrations give the ions' part. Against measurements, r²SCAN's electronic permittivity was typically 5% off (HSE06's 2%), at worst 31% high or 66% low, and the top frequency 3%. Across 120 crystals, r²SCAN's static permittivity was typically 4% off below 20, and 21% above. Our DFT code gives the electrons' response and force constants. A repeat uses VASP. Our own scripts take slopes where runs give only forces or Berry phases, impose symmetry and sum rules, find the modes, and apply Gonze and Lee's formulas."}, "caution": "Some of these results are doubtful; see the notes after them.", "structure": {"cell": {"a": 14.02, "b": 5.673, "c": 4.993}, "sites": [["Co", "4c", 0, 0.1573, 0.25], ["Nb", "8d", 0.1598, 0.3193, 0.7475], ["O", "8d", 0.0788, 0.1193, 0.9071], ["O", "8d", 0.096, 0.3939, 0.4229], ["O", "8d", 0.2442, 0.3763, 0.0767]], "relaxed_in": "HSEsol", "starting_structure": "a measured one from the Crystallography Open Database"}, "values": {"electronic_permittivity": 5.02, "static_permittivity": 22.6, "refractive_index": 2.242, "birefringence": 0.116, "lowest_optical_vibration_at_Γ_in_cm⁻¹": 77, "highest_vibration_at_Γ_without_the_longitudinal_shift_in_cm⁻¹": 910, "highest_vibration_at_Γ_with_the_longitudinal_shift_in_cm⁻¹": 910}, "notes_on_the_results": {"notes": ["Our DFT code calculated the response to a field and the vibrations at Γ by perturbation theory in HSEsol, for the relaxed crystal, in its magnetic order. The force constants come from a coarser k-mesh than usual, on which soft polar vibrations come out too soft.", "Electronic permittivity ε∞, with the ions held: 4.95 along a, 4.80 along b and 5.32 along c, with a mean of 5.02. Well below the gap and above the vibrations, the mean gives a refractive index of 2.242, and the birefringence is 0.116.", "Born charges in e, as means over directions: Co +2.66 (principal values +2.38, +2.39 and +3.21), Nb +6.27 (principal values +5.39, +6.13 and +7.29), O1 −2.29 (principal values −4.26, −1.47 and −1.14), O2 −2.58 (principal values −4.18, −2.45 and −1.12), O3 −2.73 (principal values −4.66, −2.50 and −1.02).", "Static permittivity, with the ions free and the cell held: 17.2 along a, 19.7 along b and 30.8 along c, with a mean of 22.6. Of the 17.6 that the ions add to the mean, 3.39 comes from the vibration at 248 cm⁻¹ (kinetic energy 53% O, 33% Nb and 14% Co), 2.05 from that at 229 cm⁻¹ (67% O and 30% Nb) and 1.98 from that at 261 cm⁻¹ (49% O and 48% Nb). The lowest vibration that adds 0.1 or more is at 132 cm⁻¹ (79% Nb and 17% Co), and adds 0.63. The polar vibrations' mean frequency, weighted by what each adds and taken over inverse squares, is 243 cm⁻¹.", "Optical vibrations at Γ, without the longitudinal shift, run from 77 to 910 cm⁻¹, and number 105. The lowest one's kinetic energy is 76% Nb and 24% O, and the highest one's 86% O and 14% Nb. With the field that a long polar wave brings, the polar vibrations reach 909 cm⁻¹ at most, so the highest frequency is still the 910 of one that isn't polar."]}, "run_times": {"this_calculation": ["Our DFT code, HSEsol DFPT Γ-point phonons with their ground state (36 atoms, 12 k-points, spin-polarised): 1.8 h on 32 vCPUs (AMD EPYC).", "Our DFT code, HSEsol single point (36 atoms, 24 k-points, spin-polarised): 12 min on 16 vCPUs (Intel Xeon).", "Our DFT code, HSEsol DFPT permittivity and Born charges with their ground state (36 atoms, 24 k-points, spin-polarised): 47 min on 32 vCPUs (AMD EPYC).", "Together these used 85 vCPU-hours."]}}